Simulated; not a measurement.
{"formula": "IrInGe", "space_group": "Pnma", "property": "electric field gradients and quadrupole couplings", "method": {"name": "r²SCAN", "program": "dft", "known_error": "These runs use's own PAW data, which differ from the ground state's."}, "notes": ["The gradients are for atoms at rest. Vzz is the tensor's principal value of largest size. A coupling is the size of eQVzz/h, for the isotope's tabulated quadrupole moment Q (Stone, IAEA, INDC(NDS)-0833, 2021).", "Spin–orbit coupling is left out, which can move the gradients at and beside Ir and In. In our tests it moved some heavy elements' by next to nothing, and Bi's in Bi₂Se₃ by over half."], "caution": "Some of these results are doubtful; see the notes after them.", "values": {"sites": {"Ir": {"Vzz_1e21_V_per_m2": -14.0, "asymmetry": 0.5, "Vzz_axis": "at 50° to its shortest bond (to Ge)", "isotope": "191Ir", "quadrupole_coupling_size_MHz": 276, "highest_NQR_line_MHz": 144}, "In": {"Vzz_1e21_V_per_m2": 3.71, "asymmetry": 0.12, "isotope": "115In", "quadrupole_coupling_size_MHz": 69.2, "highest_NQR_line_MHz": 11.5}, "Ge": {"Vzz_1e21_V_per_m2": -4.13, "asymmetry": 0.64, "isotope": "73Ge", "quadrupole_coupling_size_MHz": 19.6, "highest_NQR_line_MHz": 3.15}}}, "structure": {"cell": {"a": 6.739, "b": 3.814, "c": 8.139}, "sites": [["Ir", "4c", 0.2227, 0.25, 0.1376], ["In", "4c", 0.4613, 0.25, 0.8426], ["Ge", "4c", 0.3567, 0.25, 0.4403]], "relaxed_in": "r²SCAN", "starting_structure": "a calculated one from the Alexandria database"}, "ground_state": {"method": "r²SCAN", "program": "dft", "energy_above_hull_meV_per_atom": 56, "magnetic_order": "none"}, "notes_on_the_results": {"notes": ["By Löwdin's projections in the DFT code, Ir's d orbitals hold 8.14 electrons, and dxy + dx²−y² − (dxz + dyz)/2 − dz² is +0.06, with z along the axis of Vzz. These counts move charge from anions to cations, so they compare only between sites with like neighbours, and to about 0.03 electron. A positive imbalance makes Vzz more positive, but uneven p orbitals, which aren't counted, often outweigh it.", "The gradient at Ir is less sure than the known error says.", "At In and Ge, a coarser mesh of k-points may change the gradient by up to a quarter, or by 0.04 × 10²¹ V/m² where it is small.", "The remaining notes are on the crystal's structure and ground state.", "Another structure of this formula, one built by analogy with a form of PtInGe, in space group P4/nmm, lies 26 meV per atom below the crystal."]}, "run_times": {"this_property": ["r²SCAN single point with electric field gradients (12 atoms, 910 k-points): 47 s on 4 vCPUs (Intel Xeon).", "r²SCAN single point with electric field gradients on a coarser k-mesh as a check (12 atoms, 420 k-points): 42 s on 4 vCPUs (Intel Xeon).", "r²SCAN single point (12 atoms, 420 k-points): 75 s on 4 vCPUs (Intel Xeon).", "Together these used 11 vCPU-minutes."]}}